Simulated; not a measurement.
{"formula": "Cs4FeO3", "space_group": "P-1", "property": "electronic permittivity and Born charges", "method": {"name": "HSE06 perturbation theory, with the ions held, on the structure from r²SCAN+U+rVV10 (U = 2.5 eV on Fe), in its magnetic order", "program": "dft", "known_error": "In our tests of HSE06 on 15 magnetic insulators, beside four in which it gave no value or didn't finish, the electronic permittivity was typically 6% from the measured one, and no crystal's mean error was much over 10%, except in two compounds of Eu, whose values were 20 and 51% too high."}, "notes": ["The indices and the reflectance, at normal incidence, hold well below the gap and above the vibrations, and the polarisability is by Clausius and Mossotti's relation. A single permittivity is a mean over directions, and the single index and the reflectance follow from the mean electronic permittivity. The principal indices are listed lowest first, and the birefringence is their spread.", "Tensors have x along a and y in the plane of a and b, and a Born tensor is that of the atom at its site's listed position, with a row for each direction of the field. An element's sites are numbered in the structure's order.", "The structure's stability wasn't tested in HSE06.", "The remaining notes are on the crystal's structure and ground state.", "In our tests on oxides, the gap in r²SCAN with a U missed measured ones by 0.5 eV on average, and was about as often too wide as too narrow.", "r²SCAN+U+rVV10 can choose the wrong magnetic order, or give one to a crystal that really has none."], "values": {"electronic_permittivity": 3.47, "refractive_index": 1.86, "principal_refractive_indices": [1.844, 1.866, 1.876], "birefringence": 0.032, "reflectance_below_the_gap": 0.091, "electronic_polarisability_Å3_per_formula_unit": 22.3, "electronic_permittivity_tensor": [[3.47, 0.04, -0.02], [0.04, 3.42, 0.01], [-0.02, 0.01, 3.51]], "born_charges_e": [{"site": "Cs1", "mean": 1.35, "tensor": [[1.63, 0.04, 0.07], [0.02, 0.99, -0.16], [0.1, -0.13, 1.42]]}, {"site": "Cs2", "mean": 1.33, "tensor": [[1.36, -0.02, -0.02], [-0.01, 1.26, -0.01], [-0.05, 0.03, 1.37]]}, {"site": "Cs3", "mean": 1.33, "tensor": [[1.25, -0.29, -0.01], [-0.3, 1.57, 0.08], [0.01, 0.04, 1.16]]}, {"site": "Cs4", "mean": 1.31, "tensor": [[1.12, 0.25, -0.05], [0.25, 1.5, 0.05], [-0.08, 0.04, 1.31]]}, {"site": "Fe", "mean": 1.03, "tensor": [[1.88, 0.23, 0.45], [0.28, 1.4, -1.08], [0.47, -1.27, -0.18]]}, {"site": "O1", "mean": -2.15, "tensor": [[-2.29, 0.18, -0.33], [0.19, -2.29, 0.43], [-0.29, 0.5, -1.87]]}, {"site": "O2", "mean": -2.1, "tensor": [[-2.07, -0.39, 0.08], [-0.33, -2.6, 0.41], [0.08, 0.43, -1.62]]}, {"site": "O3", "mean": -2.1, "tensor": [[-2.89, -0.01, -0.18], [-0.09, -1.82, 0.29], [-0.23, 0.35, -1.58]]}]}, "structure": {"cell": {"a": 7.01, "b": 7.041, "c": 9.848, "alpha": 80.99, "beta": 71.12, "gamma": 64.21}, "sites": [["Cs", "2i", 0.0193, 0.2579, 0.4069], ["Cs", "2i", 0.207, 0.2025, 0.0099], ["Cs", "2i", 0.2661, 0.6498, 0.1477], ["Cs", "2i", 0.4442, 0.2134, 0.6191], ["Fe", "2i", 0.3136, 0.7965, 0.7638], ["O", "2i", 0.1309, 0.0193, 0.6666], ["O", "2i", 0.2664, 0.551, 0.8271], ["O", "2i", 0.4471, 0.1769, 0.206]], "relaxed_in": "r²SCAN+U+rVV10 (U = 2.5 eV on Fe)", "starting_structure": "a calculated one from the Materials Project"}, "ground_state": {"method": "r²SCAN+U+rVV10", "program": "dft", "energy_above_hull_meV_per_atom": 0, "magnetic_order": "antiferromagnetic"}, "run_times": {"this_property": ["HSE06 single point (32 atoms, 8 k-points, spin-polarised): 26 min on 16 vCPUs (AMD EPYC).", "HSE06 DFPT permittivity and Born charges with their ground state (32 atoms, 8 k-points, further k-points of its own for the field's response, spin-polarised): 18 min on 32 vCPUs (AMD EPYC).", "Together these used 17 vCPU-hours."]}}